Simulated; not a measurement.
{"formula": "HgInPSe", "space_group": "R3m", "property": "Seebeck coefficient against doping and temperature", "of": {"carriers": "electrons"}, "method": {"name": "Boltzmann equation at a constant relaxation time, on r²SCAN's bands with spin–orbit coupling and without rVV10", "program": "The DFT code and BoltzTraP2 26.3.1", "known_error": "In our tests on 18 doped crystals with gaps under 1 eV in r²SCAN, it missed 76 measured coefficients by 24 μV/K in the median, and nine in ten by under 100."}, "notes": ["BoltzTraP2 interpolated the bands from 199 k-points that symmetry leaves distinct, and misses further points near the edges by about 2 meV.", "The undoped values hang on the gap, and the coefficient above all on the assumption that electrons and holes have the same relaxation time. At 300 K they hold only for a perfect crystal, since a real one's defects can outnumber so few carriers.", "Each mass is that of one parabolic band with as many electrons and the same conductivity or Seebeck coefficient. Those are of the electrons alone, and count the undoped crystal's own among them.", "The values without an axis are for grains of all orientations side by side.", "While one sign of carrier conducts, the coefficient depends on how the relaxation time changes with energy, and not on its length. The second set of values has scattering in proportion to the density of states, which in doped crystals missed measurements by more, nearly always falling short, and sometimes had the wrong sign.", "Doping only moves the Fermi level in the static crystal's bands, which is crude at 10²¹ per cm³. Phonon drag and polarons are left out, and whether the crystal can be so doped or so heated isn't calculated.", "The remaining notes are on the crystal's structure and ground state.", "The ground state's two gaps alone don't show whether spin–orbit coupling has inverted the bands."], "caution": "Some of these results are doubtful; see the notes after them.", "values": {"net_doping_per_cm3": [1e+18, 1e+19, 1e+20, 1e+21], "seebeck_coefficient_microvolt_per_K": {"300 K": [-111, -41, null, null], "600 K": [-157, -81, null, null], "900 K": [-116, -113, null, null]}, "seebeck_coefficient_with_scattering_by_density_of_states_microvolt_per_K": {"300 K": [-52, -4, null, null], "600 K": [-99, -14, null, null], "900 K": [-86, -33, null, null]}, "seebeck_coefficient_by_axis_microvolt_per_K": {"a": {"300 K": [-109, -39, null, null], "600 K": [-150, -78, null, null], "900 K": [-102, -109, null, null]}, "c": {"300 K": [-116, -44, null, null], "600 K": [-173, -86, null, null], "900 K": [-144, -122, null, null]}}, "conductivity_over_relaxation_time_1e18_per_ohm_m_s": {"300 K": [0.53, 3.1, null, null], "600 K": [0.59, 3.0, null, null], "900 K": [1.2, 2.8, null, null]}, "conductivity_over_relaxation_time_by_axis_1e18_per_ohm_m_s": {"a": {"300 K": [0.56, 3.1, null, null], "600 K": [0.61, 3.0, null, null], "900 K": [1.3, 2.8, null, null]}, "c": {"300 K": [0.48, 3.1, null, null], "600 K": [0.54, 3.0, null, null], "900 K": [1.2, 2.9, null, null]}}, "undoped_seebeck_coefficient_microvolt_per_K": {"300 K": -266, "600 K": -144, "900 K": -104}, "undoped_seebeck_coefficient_with_scattering_by_density_of_states_microvolt_per_K": {"300 K": -298, "600 K": -140, "900 K": -95}, "undoped_seebeck_coefficient_by_axis_microvolt_per_K": {"a": {"300 K": -245, "600 K": -129, "900 K": -89}, "c": {"300 K": -320, "600 K": -180, "900 K": -139}}, "undoped_conductivity_over_relaxation_time_1e18_per_ohm_m_s": {"300 K": 0.022, "600 K": 0.36, "900 K": 1.1}, "undoped_conductivity_over_relaxation_time_by_axis_1e18_per_ohm_m_s": {"a": {"300 K": 0.024, "600 K": 0.38, "900 K": 1.1}, "c": {"300 K": 0.018, "600 K": 0.32, "900 K": 1.0}}, "undoped_carriers_of_each_sign_per_cm3": {"300 K": 3e+16, "600 K": 7e+17, "900 K": 2.9e+18}, "fermi_level_above_the_conduction_band_bottom_eV": {"300 K": [0.08, 0.28, null, null], "600 K": [0.06, 0.26, null, null], "900 K": [0.1, 0.24, null, null]}, "conductivity_mass_in_electron_masses": {"300 K": [0.053, 0.091, null, null], "600 K": [0.064, 0.095, null, null], "900 K": [0.084, 0.1, null, null]}, "seebeck_mass_in_electron_masses": {"300 K": [0.041, 0.063, null, null], "600 K": [0.048, 0.065, null, null], "900 K": [0.059, 0.07, null, null]}, "highest_power_factor_over_relaxation_time_1e10_W_per_m_K2_s": {"300 K": 0.66, "600 K": 2.0, "900 K": 3.9}, "doping_at_that_power_factor_per_cm3": {"300 K": 7e+17, "600 K": 6e+18, "900 K": 3e+19}, "seebeck_coefficient_at_that_power_factor_microvolt_per_K": {"300 K": -133, "600 K": -99, "900 K": -82}, "with_a_coefficient_of_at_least_100_microvolt_per_K": {"highest_power_factor_over_relaxation_time_1e10_W_per_m_K2_s": {"600 K": 2.0, "900 K": 3.8}, "doping_at_that_power_factor_per_cm3": {"600 K": 6e+18, "900 K": 2e+19}, "seebeck_coefficient_at_that_power_factor_microvolt_per_K": {"600 K": -101, "900 K": -100}}, "gap_of_these_bands_eV": 0.19}, "structure": {"cell": {"a": 4.213, "c": 21.064}, "sites": [["Hg", "3a", 0, 0, 0], ["In", "3a", 0, 0, 0.4868], ["P", "3a", 0, 0, 0.1171], ["Se", "3a", 0, 0, 0.6111]], "relaxed_in": "r²SCAN+rVV10", "starting_structure": "a calculated one, made by putting other elements into a structure from the Materials Project or the Crystallography Open Database and relaxing it with the learned potential PET-OMat"}, "ground_state": {"method": "r²SCAN+rVV10", "program": "dft", "energy_above_hull_meV_per_atom": 29, "magnetic_order": "none"}, "notes_on_the_results": {"notes": ["The undoped crystal's own electrons and holes change the coefficient by 10 μV/K or more up to 10¹⁸ per cm³ at 600 K and up to 10¹⁸ at 900 K, and the second set's often at heavier doping and lower temperature too. Those values hang on the gap, and on giving electrons and holes the same relaxation time. r²SCAN usually makes a gap too narrow. HSE06 gives these bands a gap of 0.55 eV.", "The bands have a gap of 0.19 eV, against a gap of 0.26 eV without spin–orbit coupling.", "Within 0.3 eV of their bottom, the conduction bands have minima at Γ (one valley).", "A null Seebeck coefficient at one doping is where the Fermi level would lie over 0.5 eV beyond the gap, which wasn't calculated.", "The highest power factor is sought among the dopings of 10¹⁷ to 10²¹ per cm³ that give the coefficient the carriers' own sign, and leave the Fermi level within 0.5 eV of the gap. At 600 and 900 K its coefficient is under 100 μV/K in size, so the carriers' own conduction of heat would leave a poor thermoelectric.", "The remaining notes are on the crystal's structure and ground state.", "In r²SCAN+rVV10, a gap as narrow as this crystal's is often half the real one, or less."]}, "run_times": {"this_property": ["r²SCAN single point, 2 runs (4 atoms): 7 s (108 k-points) and 7 s (392 k-points) on 4 vCPUs (AMD EPYC).", "r²SCAN single point with band energies, 3 runs (4 atoms, 242 k-points): from 6 s (bands at 3 k-points) to 12 s (bands at 150 k-points) on 4 vCPUs (AMD EPYC), summing to 26 s.", "r²SCAN+SOC single point with band energies, 2 runs (4 atoms, 196 k-points): 20 s (bands at 20 k-points) and 26 s (bands at 48 k-points) on 4 vCPUs (AMD EPYC).", "r²SCAN+SOC single point with band energies, 2 runs (4 atoms, 196 k-points): 12 s (bands at 73 k-points) and 13 s (bands at 82 k-points) on 16 vCPUs (AMD EPYC).", "BoltzTraP2, band interpolation and Boltzmann transport (4 atoms, 10 bands, 199 irreducible k-points): 14 s on 4 vCPUs (Intel Xeon).", "BoltzTraP2, band interpolation and search for valleys (4 atoms, 10 bands, 199 irreducible k-points): 31 s on 4 vCPUs (Intel Xeon).", "Together these used 15 vCPU-minutes."]}}